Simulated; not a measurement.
{"formula": "Ag2HgI4", "space_group": "I-4", "property": "surface energy and band edges", "of": {"face": "(1 0 2)", "terminations": ["I, with Ag2HgI2 at 0.18 Å beneath it as cut", "I, with Ag2HgI2 at 0.18 Å beneath it as cut"]}, "method": {"name": "r²SCAN+rVV10 on a slab, with HSE06 for the band edges that are marked so", "program": "dft", "known_error": "In our tests on ten faces, ionisation energies were on average 0.4 eV off in HSE06 and 0.8 in r²SCAN, and up to 1.1 and 1.7 too low (MgO), and seven faces' affinities 0.3 and 0.4 eV off on average, and up to 0.9 and 1.2; the surface energy is untested."}, "notes": ["The cut breaks 3.5 Ag–I (2.82 to 2.83 Å) and 1.8 Hg–I (2.82 Å) bonds per nm², for the two new faces together.", "The slab's two sides end in the same planes, but their atoms may lie differently, so its energy and stress are their means, and any pair of numbers has one for each.", "The slab is bare and stoichiometric. A learned potential (PET-OMat) chose its cut and starting positions, from which r²SCAN+rVV10 relaxed it, with its middle held. A reconstruction may have been missed.", "The remaining notes are on the crystal's structure and ground state.", "r²SCAN+rVV10 puts Cu's and Ag's filled d levels too high, so such a compound's gap is typically 1 to 2 eV too narrow, and can close.", "With spin–orbit coupling a gap in r²SCAN+rVV10 is usually too narrow, so it needn't be nearer the real one than the gap without."], "caution": "Some of these results are doubtful; see the notes after them.", "values": {"mean_surface_energy_J_per_m2": 0.23, "ionisation_energy_eV": [6.16, 6.16], "electron_affinity_eV": [4.62, 4.63], "ionisation_energy_hse06_eV": [6.58, 6.58], "electron_affinity_hse06_eV": [4.37, 4.38], "mean_tensile_surface_stress_averaged_over_directions_N_per_m": 0.1, "outer_atoms_move_out_from_slab_middle_A": [{"I": -0.23}, {"I": 0.14}]}, "structure": {"cell": {"a": 6.344, "c": 12.636}, "sites": [["Ag", "2a", 0, 0, 0], ["Ag", "2c", 0, 0.5, 0.25], ["Hg", "2b", 0, 0, 0.5], ["I", "8g", 0.23, 0.2703, 0.635]], "relaxed_in": "r²SCAN+rVV10", "starting_structure": "a measured one from the Crystallography Open Database", "slab": {"atoms": 56, "thickness_A": 17.9, "surface_cell": {"a": 6.34, "b": 17.91, "gamma": 90.0}}}, "ground_state": {"method": "r²SCAN+rVV10", "program": "dft", "energy_above_hull_meV_per_atom": 5, "magnetic_order": "none"}, "notes_on_the_results": {"notes": ["Relaxing forms new Ag–Ag bonds of 3.00 Å.", "It moves Ag atoms by up to 1.5 Å, so the values are of a face that has rearranged, and may no longer end as it was cut.", "The values leave out spin–orbit coupling, which takes the crystal's gap from 1.54 to 1.30 eV, and can move both band edges.", "Another cut of this face, which the learned potential puts about as low or lower, wasn't calculated to the end or failed a check."]}, "run_times": {"this_property": ["The learned potential PET-OMat, first guess at the structure, which DFT may not use (7 atoms): 14 s on 4 vCPUs (AMD EPYC).", "The learned potential PET-OMat, screening and relaxations of candidate slabs, 5 runs (at most 128 atoms): from 40 s (1 face) to 5.6 min (14 faces) on 16 vCPUs, summing to 9.3 min.", "r²SCAN+rVV10 relaxation in a fixed cell, 8 runs (cell with vacuum): from 30 s (28 atoms, 4 k-points, 9 steps) to 2.8 min (70 atoms, 4 k-points, 9 steps) on 16 vCPUs, summing to 12 min.", "r²SCAN+rVV10 single point, 23 runs: from 13 s (28 atoms, 9 k-points, cell with vacuum) to 6.6 min (84 atoms, 27 k-points, cell with vacuum) on 16 vCPUs, summing to 31 min.", "r²SCAN+rVV10 single point, 7 runs: from 14 s (7 atoms, 60 k-points) to 43 s (14 atoms, 36 k-points) on 4 vCPUs, summing to 3.0 min.", "r²SCAN+rVV10 single point with band energies, 4 runs (cell with vacuum): from 77 s (42 atoms, 9 k-points, bands at 20 k-points) to 4.6 min (56 atoms, 8 k-points, bands at 17 k-points) on 16 vCPUs, summing to 13 min.", "r²SCAN+rVV10 single point with band energies, 2 runs (7 atoms, bands at 1 k-point): 7 s (32 k-points) and 8 s (4×4×4 k-mesh) on 4 vCPUs (Intel Xeon).", "HSE06 single point with band energies (7 atoms, 4×4×4 k-mesh, bands at 2 k-points): 48 s on 16 vCPUs (AMD EPYC).", "HSE06 single point, 3 runs (cell with vacuum): from 64 s (35 atoms, 2 k-points) to 2.1 min (28 atoms, 4 k-points) on 16 vCPUs, summing to 4.8 min.", "Together these used 19 vCPU-hours.", "These runs were for 8 cuts of its faces together."]}}